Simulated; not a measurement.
{"formula": "YCuO2", "space_group": "R-3m", "property": "point defect", "of": {"defect": "Zr on Y's site"}, "method": {"name": "HSE06 supercell at one k-point, with the atoms held where r²SCAN left them after a search in PBEsol, and corrected for its size", "program": "VASP 6.6.1, with our DFT code for the band gap and the permittivities, and pydefect 0.10.1 for the correction", "known_error": "Twenty donors' levels were 0.13 eV from measured ones on average, but the eight deeper than 0.1 eV were 0.3 off and the worst 1.2."}, "notes": ["Charges from +1 to −1 were calculated, in a supercell of 64 atoms whose images lie 9.9 Å apart. There, at one mean-value k-point, away from Γ, VASP relaxed eight defect structures with PBEsol, and then, with r²SCAN, the best at each charge that the defect held. A relaxation stops, often at its first step in the second functional, once it is predicted to gain under 4 meV more in the first or 8 meV in the second, and that gain is counted. One that runs out of steps may have up to 50 meV left. The size correction (after Kumagai and Oba) uses a static permittivity of 7.7 to 11.7 by axis.", "Where Zr has a partly filled d or f shell, its levels are less sure, since its structures and spins are r²SCAN's, and a hybrid too can misplace such a shell.", "Only the nearest neighbours are listed, so longer bonds may be left out.", "The remaining notes are on the crystal's structure and ground state.", "r²SCAN binds monovalent Cu in oxides too weakly against divalent Cu and the metal, by about 0.1 eV for each Cu atom in our test against measurement. So it makes Cu₂O unstable against CuO and Cu, though the real one is stable.", "r²SCAN puts Cu's and Ag's filled d levels too high, so such a compound's gap is typically 0.8 to 1.5 eV too narrow, and can close."], "caution": "Some of these results are doubtful; see the notes after them.", "structure": {"cell": {"a": 3.533, "c": 17}, "sites": [["Y", "3a", 0, 0, 0], ["Cu", "3b", 0, 0, 0.5], ["O", "6c", 0, 0, 0.3936]], "relaxed_in": "r²SCAN", "starting_structure": "a calculated one from the Materials Project"}, "values": {"host_band_gap_eV": 3.92, "stable_charges": [1, -1], "transition_levels": [{"charges": "+1/-1", "above_valence_band_eV": 3.05, "below_conduction_band_eV": 0.87}]}, "ground_state": {"method": "r²SCAN", "program": "our DFT code", "energy_above_hull_meV_per_atom": 21, "magnetic_order": "none"}, "notes_on_the_results": {"notes": ["VASP then ran HSE06 on three of the defect's structures and on the perfect cell, with the atoms held. Those are the states that were stable in r²SCAN or might become so, and the hybrid hasn't tested any other charge. The valence-band top is the perfect cell's highest level, moved by r²SCAN's step from its k-point to the true top, and the gap of 3.9 eV is HSE06's by our DFT code.", "As the Fermi level rises through the gap, the defect's charge goes from +1 to −1. (+1/−1) lies 3.05 eV above the valence-band top and 0.87 eV below the conduction-band bottom. It takes more than one electron at once (negative U), and there the charge 0 lies 0.27 eV higher.", "Counting from the valence-band top, the study from r²SCAN's energies, in the same gap, has (+1/−1) at 2.86 eV.", "At a charge of +1, it has 6 O at 2.14 Å, where Y had 6 O at 2.28 Å. At a charge of −1, it has 6 O at 2.14 to 2.28 Å, where Y had 6 O at 2.28 Å, and lies 0.4 Å off the site.", "HSE06 often makes so wide a gap too narrow, by a few tenths of an eV or, in the widest, by over 2 eV, so levels may lie further from one edge or both than is given, and one just inside the true gap may be missed.", "Another form of this crystal is 1 meV per atom lower, so this one may be unstable to a distortion that this supercell can't hold."]}, "run_times": {"this_property": ["Our DFT code, r²SCAN single point (4 atoms, 196 k-points): 4 s on 4 vCPUs (AMD EPYC).", "Our DFT code, HSE06 single point with band energies, 2 runs (4 atoms, 196 k-points): 15 s (bands at 1 k-point) and 17 s (bands at 3 k-points) on 16 vCPUs (AMD EPYC).", "Our DFT code, r²SCAN single point with band energies (4 atoms, 320 k-points, bands at 4 k-points): 4 s on 4 vCPUs (AMD EPYC).", "Our DFT code, r²SCAN DFPT Γ-point phonons, permittivity and Born charges with their ground state (4 atoms, 256 k-points, further k-points of its own for the field's response): 19 s on 4 vCPUs (AMD EPYC).", "pydefect, finite-size charge corrections, 9 runs: 2 to 3 s each on 4 vCPUs (AMD EPYC), summing to 26 s.", "Its runs, timed or not, include those on the perfect crystal, and the semilocal search for the defect's structures."]}}